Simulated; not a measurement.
{"material": "amorphous Nd₀.₆Sc₀.₄O₁.₂₉N₀.₁₄ on monolayer WSe₂", "family": "amorphous insulators on monolayer channels", "design": {"channel": "WSe2", "host": "Nd", "guest": "Sc", "share": 0.4, "nitrogen": 0.1}, "what": "one periodic stack of amorphous Nd₀.₆Sc₀.₄O₁.₂₉N₀.₁₄ and monolayer WSe₂, with two interfaces", "formula": "Nd30Sc20W12H8N8O67Se24", "method": "A stack is periodic, with one perfect trigonal prismatic sheet of 12 formula units between the two faces of a film of the insulator. The film was melted and quenched alone by the learned potential PET-MAD, with every mass set to 25 u, and four hydrogens on each face, which extra anions balance (two H₂O in an oxide). Restraints kept it within 21 Å, the anions apart, and each hydrogen on an anion near its face. That potential, with D3's dispersion, laid the sheet on the film and set the stack's height. Then r²SCAN+rVV10 relaxed its atoms for up to about eight steps at Γ, and r²SCAN at one other k-point lined up the sheet and the film's middle by the potentials at their atoms. The insulator's edges are medians over 6 cells of the glass alone, which PET-MAD quenched and r²SCAN relaxed. They are from PBE0 with 1/ε∞ of exact exchange, in one snapshot of PET-MAD's zero-point and 300 K vibrations. The sheet is cut from the 2H crystal, as r²SCAN+rVV10 relaxes that. Its edges are the free sheet's in HSE06, each moved as spin–orbit coupling moves r²SCAN's. The code is our DFT code, but for the crystal, the spin–orbit shifts and the glass's ε∞, which are VASP's.", "check_against_measurements": {"summary": "This method failed its check, against 20 barriers for holes by photoemission on MoS₂ and WS₂ of one or more layers. A change of insulator was 1.31 eV off (root mean square), where 0.5 was allowed and predicting no change gives 1.28. The values were 1.0 eV off, and the worst, one each of TiO₂ and ZnO, 2.5 eV. Three changes of channel on silica were 0.95 eV off, against 0.57. Six conduction edges by internal photoemission were from 0.4 eV too low to 1.4 eV too high. These figures are from before hydrogen was tethered to the anions in the melt. The channel's gap, which the barrier for electrons subtracts, is unchecked, as are the density, the permittivity and the bonds.", "properties": {}}, "known_limit": "Where our DFT code holds a lanthanide's 4f shell in the core, it uses pslibrary's PAW files with an added f projector. That projector was set by agreement with VASP, so a repeat in VASP isn't wholly independent.", "caveats": ["The barriers rest on the dipoles of the film's faces, which the potential and the assumed amount of hydrogen set, and the standard errors leave that out. The potential feels no long-range field, and nothing keeps a film unpolarised. So a stack's barriers are for the film's middle, between faces whose own can differ by 2 eV. An insulator that is grown on a sheet may meet it quite differently, and its screening of the sheet's gap isn't included.", "A stack has a gap if r²SCAN gives it over 0.3 eV at its one k-point. The others are averaged in, and the mean is unsound if they are the majority.", "The learned potential treated Nd as La. DFT has Nd with its 4f shell in the core, so the edges leave out any 4f levels.", "By our own rule, a cell is partly crystallised if its cations' strongest Bragg peak is over half a perfect crystal's. Glassy ones have 0.15 to 0.4 of it, and some lie between.", "The hybrid's gaps of these glasses can miss those of real films by about 2 eV either way. Silica's is 9.9 eV against a measured 8.9 (Afanas'ev and Stesmans, 2000).", "The quick quench leaves defects in some films, such as molecules of water, or silicon with under four anions."], "this_stack": {"electron_barrier_ev": 2.847, "hole_barrier_ev": -0.419, "r2scan_gap_at_one_k_point_ev": 0.088}, "mean_of_all_stacks": {"electron_barrier_ev": 2.595, "hole_barrier_ev": -0.166, "percent_with_a_gap": 86.667}, "partly_crystallised": false, "strongest_bragg_peak_of_the_cations": 0.366, "closest_pair_across_without_hydrogen": {"atoms": "Se–O", "angstrom": 2.96}, "hydrogens_on_no_anion": 0, "oxygens_with_two_or_more_hydrogens": 0, "quench_ps": 15.0, "structure_from_learned_potential": {"lattice_angstrom": [[11.424, 0.0, 0.0], [-5.712, 9.894, 0.0], [0.0, 0.0, 25.102]], "sites_fractional": [["W", 0.174, 0.7041, 0.0583], ["Se", 0.8418, 0.3713, 0.9933], ["Se", 0.8393, 0.3708, 0.1255], ["W", 0.3402, 0.0398, 0.0588], ["Se", 0.0065, 0.7056, 0.9931], ["Se", 0.0082, 0.7028, 0.1246], ["W", 0.1738, 0.2045, 0.0601], ["Se", 0.8415, 0.8745, 0.9972], ["Se", 0.8395, 0.8723, 0.1257], ["W", 0.3398, 0.5371, 0.0585], ["Se", 0.0074, 0.2048, 0.9937], ["Se", 0.0076, 0.2059, 0.1272], ["W", 0.5083, 0.8719, 0.0581], ["Se", 0.1722, 0.5359, 0.9926], ["Se", 0.1752, 0.5392, 0.1253], ["W", 0.5059, 0.3709, 0.0592], ["Se", 0.173, 0.0383, 0.9929], ["Se", 0.1761, 0.0392, 0.1265], ["W", 0.6712, 0.7047, 0.0598], ["Se", 0.3392, 0.3696, 0.9929], ["Se", 0.3412, 0.3725, 0.126], ["W", 0.8403, 0.042, 0.0605], ["Se", 0.5067, 0.7041, 0.9919], ["Se", 0.5049, 0.704, 0.1242], ["W", 0.6732, 0.2045, 0.059], ["Se", 0.3408, 0.8728, 0.9925], ["Se", 0.3423, 0.8728, 0.1236], ["W", 0.8406, 0.5377, 0.0592], ["Se", 0.5075, 0.2053, 0.9927], ["Se", 0.5069, 0.2054, 0.1251], ["W", 0.0102, 0.8733, 0.0602], ["Se", 0.6735, 0.5399, 0.9942], ["Se", 0.6731, 0.538, 0.125], ["W", 0.0077, 0.3711, 0.0599], ["Se", 0.6751, 0.0392, 0.9921], ["Se", 0.6714, 0.0382, 0.1257], ["Nd", 0.2719, 0.2014, 0.8051], ["O", 0.9382, 0.1451, 0.4627], ["O", 0.2696, 0.7996, 0.5144], ["O", 0.0764, 0.1788, 0.8521], ["O", 0.6545, 0.1333, 0.6578], ["Nd", 0.7896, 0.2285, 0.2534], ["O", 0.8301, 0.8078, 0.8797], ["O", 0.9023, 0.6322, 0.8055], ["O", 0.0402, 0.9364, 0.3367], ["N", 0.6239, 0.504, 0.7426], ["Sc", 0.139, 0.5852, 0.2881], ["Nd", 0.4621, 0.5377, 0.2766], ["O", 0.8065, 0.0526, 0.8234], ["Nd", 0.9803, 0.5407, 0.8676], ["Sc", 0.9873, 0.7711, 0.634], ["Nd", 0.9607, 0.2638, 0.7836], ["O", 0.4331, 0.2006, 0.6204], ["O", 0.1853, 0.6641, 0.6152], ["Nd", 0.3394, 0.633, 0.5425], ["Nd", 0.8595, 0.9336, 0.2795], ["Sc", 0.2389, 0.0591, 0.6506], ["O", 0.3197, 0.551, 0.7369], ["Sc", 0.0196, 0.8107, 0.7565], ["N", 0.6383, 0.9164, 0.7092], ["Sc", 0.1397, 0.8698, 0.2911], ["Nd", 0.2267, 0.7419, 0.416], ["O", 0.1176, 0.4246, 0.5439], ["O", 0.4591, 0.4527, 0.6459], ["Sc", 0.4794, 0.238, 0.2928], ["O", 0.695, 0.6165, 0.459], ["O", 0.5203, 0.026, 0.5671], ["Sc", 0.7162, 0.5415, 0.61], ["O", 0.5033, 0.968, 0.8025], ["O", 0.4084, 0.4329, 0.855], ["O", 0.7073, 0.393, 0.6528], ["O", 0.3094, 0.5877, 0.4506], ["N", 0.2917, 0.2683, 0.2983], ["O", 0.9448, 0.4768, 0.2714], ["Nd", 0.3657, 0.0604, 0.5049], ["Sc", 0.6379, 0.2095, 0.3972], ["N", 0.1692, 0.922, 0.5832], ["O", 0.2188, 0.6935, 0.8788], ["Nd", 0.2751, 0.9007, 0.8484], ["O", 0.3498, 0.9362, 0.6754], ["O", 0.9873, 0.6558, 0.6949], ["Nd", 0.0803, 0.391, 0.4524], ["Nd", 0.0464, 0.0881, 0.5376], ["Nd", 0.8132, 0.4621, 0.7356], ["O", 0.6717, 0.0518, 0.4048], ["O", 0.3048, 0.2281, 0.5043], ["Nd", 0.4394, 0.4508, 0.4421], ["Nd", 0.7218, 0.7672, 0.5374], ["Sc", 0.3221, 0.8619, 0.5989], ["O", 0.5703, 0.2192, 0.7504], ["O", 0.1904, 0.2014, 0.6112], ["O", 0.4651, 0.7793, 0.6142], ["O", 0.32, 0.0239, 0.3047], ["O", 0.7065, 0.7152, 0.2692], ["Nd", 0.9759, 0.4504, 0.6042], ["O", 0.7048, 0.4292, 0.8821], ["Nd", 0.714, 0.0844, 0.5047], ["Sc", 0.6176, 0.2292, 0.5989], ["O", 0.565, 0.1517, 0.2471], ["O", 0.5778, 0.4187, 0.2579], ["Nd", 0.8863, 0.973, 0.6835], ["O", 0.841, 0.3469, 0.4249], ["Nd", 0.7728, 0.4584, 0.4904], ["Nd", 0.5613, 0.6565, 0.6993], ["Sc", 0.4031, 0.3414, 0.5735], ["O", 0.9907, 0.834, 0.235], ["Sc", 0.6307, 0.9601, 0.6237], ["N", 0.8118, 0.0019, 0.5792], ["Nd", 0.21, 0.3478, 0.6802], ["O", 0.3962, 0.1402, 0.8551], ["O", 0.4778, 0.2378, 0.3758], ["O", 0.6015, 0.3961, 0.5553], ["Nd", 0.3245, 0.5884, 0.8339], ["Sc", 0.6404, 0.9044, 0.7892], ["O", 0.9962, 0.6418, 0.4537], ["Sc", 0.5258, 0.037, 0.7173], ["Nd", 0.6133, 0.1972, 0.8406], ["O", 0.093, 0.4799, 0.3627], ["O", 0.9585, 0.185, 0.321], ["O", 0.2274, 0.481, 0.2717], ["N", 0.7728, 0.7353, 0.6368], ["O", 0.4532, 0.5175, 0.5325], ["Nd", 0.2358, 0.1155, 0.3789], ["Nd", 0.6784, 0.6034, 0.8269], ["O", 0.5927, 0.8374, 0.4916], ["O", 0.317, 0.2217, 0.7158], ["N", 0.9033, 0.6144, 0.5684], ["Sc", 0.9008, 0.4646, 0.3572], ["O", 0.7313, 0.297, 0.3282], ["O", 0.7048, 0.0054, 0.2689], ["O", 0.2185, 0.7655, 0.2418], ["Sc", 0.0632, 0.7748, 0.5202], ["Nd", 0.4662, 0.9277, 0.2744], ["Sc", 0.9309, 0.9678, 0.832], ["Sc", 0.154, 0.3363, 0.3274], ["O", 0.8284, 0.3519, 0.8126], ["Nd", 0.7948, 0.5782, 0.2586], ["Nd", 0.8985, 0.7635, 0.4058], ["O", 0.1842, 0.7867, 0.7744], ["O", 0.0317, 0.417, 0.6942], ["O", 0.4726, 0.7392, 0.238], ["O", 0.5837, 0.1971, 0.4736], ["Nd", 0.2089, 0.6717, 0.7065], ["O", 0.9474, 0.8664, 0.5005], ["O", 0.4872, 0.5739, 0.366], ["O", 0.0576, 0.1742, 0.7322], ["N", 0.0588, 0.9266, 0.6878], ["O", 0.1085, 0.9639, 0.8168], ["O", 0.7915, 0.2968, 0.5526], ["O", 0.5515, 0.7085, 0.8044], ["O", 0.7972, 0.9014, 0.3749], ["O", 0.206, 0.939, 0.4395], ["Sc", 0.5115, 0.3311, 0.6956], ["O", 0.8457, 0.8478, 0.7699], ["O", 0.0996, 0.7139, 0.3368], ["Sc", 0.8585, 0.093, 0.3888], ["O", 0.0996, 0.4457, 0.8323], ["O", 0.4064, 0.8208, 0.357], ["Nd", 0.5613, 0.7884, 0.401], ["O", 0.2033, 0.3069, 0.4027], ["O", 0.816, 0.5788, 0.3503], ["H", 0.0116, 0.8353, 0.1978], ["H", 0.5695, 0.7848, 0.2327], ["H", 0.2267, 0.7611, 0.2037], ["H", 0.2527, 0.2311, 0.2611], ["H", 0.4021, 0.4019, 0.8913], ["H", 0.8199, 0.8191, 0.9172], ["H", 0.6654, 0.4264, 0.9163], ["H", 0.0713, 0.2184, 0.8853]]}, "structure_after_r2scan": {"lattice_angstrom": [[11.424, 0.0, 0.0], [-5.712, 9.894, 0.0], [0.0, 0.0, 25.102]], "sites_fractional": [["W", 0.2064, 0.7344, 0.0596], ["Se", 0.8728, 0.4016, 0.9937], ["Se", 0.8702, 0.401, 0.1275], ["W", 0.3718, 0.0701, 0.0607], ["Se", 0.0379, 0.7351, 0.9937], ["Se", 0.0388, 0.7332, 0.1251], ["W", 0.2032, 0.2335, 0.0616], ["Se", 0.8733, 0.9062, 0.9964], ["Se", 0.8711, 0.9034, 0.1276], ["W", 0.3718, 0.5699, 0.0608], ["Se", 0.0385, 0.2364, 0.9948], ["Se", 0.0382, 0.2368, 0.1286], ["W", 0.5386, 0.9014, 0.0602], ["Se", 0.205, 0.5675, 0.9935], ["Se", 0.2063, 0.5698, 0.1277], ["W", 0.5392, 0.4019, 0.061], ["Se", 0.2049, 0.0694, 0.994], ["Se", 0.2056, 0.0682, 0.1283], ["W", 0.7045, 0.7362, 0.0608], ["Se", 0.3704, 0.4007, 0.9952], ["Se", 0.3721, 0.4026, 0.1276], ["W", 0.8718, 0.0718, 0.0616], ["Se", 0.5382, 0.735, 0.9934], ["Se", 0.5389, 0.7358, 0.1269], ["W", 0.7034, 0.2361, 0.0605], ["Se", 0.3721, 0.9031, 0.9935], ["Se", 0.3728, 0.9026, 0.1264], ["W", 0.8696, 0.5664, 0.0601], ["Se", 0.5374, 0.2355, 0.9938], ["Se", 0.5377, 0.2358, 0.1279], ["W", 0.04, 0.904, 0.0609], ["Se", 0.7044, 0.5701, 0.9944], ["Se", 0.7052, 0.5694, 0.1274], ["W", 0.0394, 0.4032, 0.0613], ["Se", 0.7053, 0.0698, 0.9941], ["Se", 0.7032, 0.0697, 0.1276], ["Nd", 0.2751, 0.1975, 0.8062], ["O", 0.9315, 0.1363, 0.467], ["O", 0.2633, 0.7918, 0.512], ["O", 0.0803, 0.1777, 0.8477], ["O", 0.644, 0.1165, 0.6539], ["Nd", 0.782, 0.2161, 0.2651], ["O", 0.8196, 0.8113, 0.8778], ["O", 0.8887, 0.6336, 0.8012], ["O", 0.0312, 0.9303, 0.3401], ["N", 0.6131, 0.4949, 0.7426], ["Sc", 0.1265, 0.5736, 0.29], ["Nd", 0.4489, 0.5273, 0.2813], ["O", 0.8088, 0.0586, 0.8192], ["Nd", 0.9926, 0.5533, 0.8546], ["Sc", 0.9717, 0.7612, 0.6315], ["Nd", 0.9628, 0.2651, 0.7804], ["O", 0.4254, 0.1912, 0.6217], ["O", 0.169, 0.6591, 0.6094], ["Nd", 0.3205, 0.6202, 0.5427], ["Nd", 0.8392, 0.9094, 0.286], ["Sc", 0.228, 0.0512, 0.6483], ["O", 0.3123, 0.5475, 0.7332], ["Sc", 0.0144, 0.8048, 0.7535], ["N", 0.6294, 0.9031, 0.7061], ["Sc", 0.1275, 0.8591, 0.2947], ["Nd", 0.2187, 0.7285, 0.4172], ["O", 0.1063, 0.4224, 0.5447], ["O", 0.4549, 0.4449, 0.6446], ["Sc", 0.4701, 0.2252, 0.2958], ["O", 0.6873, 0.6069, 0.4608], ["O", 0.509, 0.0124, 0.5652], ["Sc", 0.6955, 0.5266, 0.609], ["O", 0.5036, 0.9644, 0.7994], ["O", 0.3958, 0.4306, 0.8515], ["O", 0.7012, 0.3831, 0.6508], ["O", 0.2959, 0.5747, 0.4517], ["N", 0.2847, 0.2634, 0.3033], ["O", 0.9329, 0.4682, 0.2723], ["Nd", 0.3553, 0.047, 0.5016], ["Sc", 0.632, 0.1997, 0.4007], ["N", 0.1618, 0.9193, 0.5795], ["O", 0.2288, 0.7002, 0.8774], ["Nd", 0.2861, 0.8989, 0.8377], ["O", 0.3366, 0.9214, 0.6755], ["O", 0.9781, 0.6463, 0.691], ["Nd", 0.064, 0.3778, 0.4552], ["Nd", 0.0365, 0.0711, 0.5377], ["Nd", 0.8029, 0.4642, 0.7323], ["O", 0.6743, 0.0466, 0.4079], ["O", 0.2989, 0.2158, 0.501], ["Nd", 0.4183, 0.444, 0.445], ["Nd", 0.7159, 0.7548, 0.5348], ["Sc", 0.3138, 0.8564, 0.597], ["O", 0.5644, 0.2101, 0.7453], ["O", 0.1856, 0.197, 0.6086], ["O", 0.4448, 0.7628, 0.6151], ["O", 0.3083, 0.015, 0.3041], ["O", 0.6848, 0.6985, 0.2697], ["Nd", 0.9629, 0.447, 0.604], ["O", 0.7002, 0.4248, 0.8775], ["Nd", 0.7087, 0.0774, 0.5051], ["Sc", 0.6087, 0.2179, 0.5962], ["O", 0.5592, 0.1389, 0.2512], ["O", 0.5584, 0.4046, 0.2577], ["Nd", 0.8755, 0.9652, 0.6805], ["O", 0.8361, 0.339, 0.4284], ["Nd", 0.7625, 0.4507, 0.4914], ["Nd", 0.5516, 0.6477, 0.6983], ["Sc", 0.3901, 0.3278, 0.572], ["O", 0.9673, 0.8083, 0.2403], ["Sc", 0.6173, 0.9414, 0.6206], ["N", 0.8082, 0.988, 0.581], ["Nd", 0.2015, 0.3374, 0.678], ["O", 0.4009, 0.1354, 0.8535], ["O", 0.4659, 0.2173, 0.3784], ["O", 0.5885, 0.3821, 0.5541], ["Nd", 0.3222, 0.5877, 0.8258], ["Sc", 0.6445, 0.9003, 0.7857], ["O", 0.986, 0.626, 0.4527], ["Sc", 0.5188, 0.0241, 0.7131], ["Nd", 0.6162, 0.1989, 0.8303], ["O", 0.0849, 0.4725, 0.3657], ["O", 0.9441, 0.1747, 0.3235], ["O", 0.2152, 0.4692, 0.2737], ["N", 0.7577, 0.7232, 0.6358], ["O", 0.438, 0.5065, 0.5338], ["Nd", 0.2298, 0.1082, 0.3807], ["Nd", 0.6739, 0.6005, 0.8244], ["O", 0.5888, 0.8306, 0.493], ["O", 0.3063, 0.2179, 0.7172], ["N", 0.8863, 0.6049, 0.5664], ["Sc", 0.8981, 0.4666, 0.3635], ["O", 0.7226, 0.3002, 0.3325], ["O", 0.6914, 0.9869, 0.2736], ["O", 0.2157, 0.7595, 0.2452], ["Sc", 0.0557, 0.7617, 0.5196], ["Nd", 0.4554, 0.9151, 0.2793], ["Sc", 0.9317, 0.9696, 0.8281], ["Sc", 0.143, 0.3256, 0.3304], ["O", 0.8342, 0.3592, 0.8044], ["Nd", 0.7744, 0.5594, 0.2668], ["Nd", 0.9002, 0.7606, 0.4092], ["O", 0.1626, 0.7489, 0.7752], ["O", 0.033, 0.4161, 0.6912], ["O", 0.4542, 0.7253, 0.2391], ["O", 0.5786, 0.1849, 0.4764], ["Nd", 0.1985, 0.6594, 0.6998], ["O", 0.9392, 0.8546, 0.4991], ["O", 0.4754, 0.569, 0.3682], ["O", 0.0387, 0.1655, 0.7248], ["N", 0.0493, 0.9173, 0.6847], ["O", 0.1123, 0.9603, 0.8128], ["O", 0.7854, 0.2877, 0.5523], ["O", 0.55, 0.7043, 0.8012], ["O", 0.7871, 0.8846, 0.3782], ["O", 0.1933, 0.9243, 0.4374], ["Sc", 0.5, 0.3209, 0.694], ["O", 0.8403, 0.8492, 0.7678], ["O", 0.0896, 0.7024, 0.34], ["Sc", 0.8566, 0.0795, 0.3925], ["O", 0.0991, 0.4362, 0.8341], ["O", 0.4066, 0.8262, 0.3628], ["Nd", 0.5574, 0.7829, 0.4041], ["O", 0.1865, 0.291, 0.4058], ["O", 0.8087, 0.5768, 0.3539], ["H", 0.9894, 0.8093, 0.2033], ["H", 0.5519, 0.7687, 0.2361], ["H", 0.2278, 0.7467, 0.2081], ["H", 0.2526, 0.2332, 0.2647], ["H", 0.3877, 0.4031, 0.8883], ["H", 0.7906, 0.8259, 0.9118], ["H", 0.6509, 0.4093, 0.9104], ["H", 0.0822, 0.2438, 0.8721]]}, "definitions": "The barrier for holes is the channel's valence edge less the insulator's, and that for electrons is the insulator's conduction edge less the channel's. By our own rule, the glass's valence edge passes over one filled level for every 20 anions, which in oxides usually puts it 0.2 to 0.7 eV under the highest, and with nitrogen can put it further. Its conduction edge passes over up to as many empty levels that are spread over fewer than ten atoms.", "run_times": ["r²SCAN and HSE06 on the channel in our DFT code, 2 runs (3 to 12 atoms): 24 to 45 s each on 16 vCPUs (AMD EPYC, Intel Xeon).", "melt, quench and vibrations of the glass with PET-MAD, 6 runs (97 atoms): 1,267 to 1,972 s each on 4 vCPUs (AMD EPYC, Intel Xeon).", "r²SCAN relaxation of the glass in our DFT code, 6 runs (97 atoms): 132 to 431 s each on 16 vCPUs (AMD EPYC, Intel Xeon).", "levels of the glass in our DFT code, once with HSE06 and twice with dielectric-dependent PBE0, 6 runs (97 atoms): 214 to 606 s each on 16 vCPUs (AMD EPYC, Intel Xeon).", "melt and quench of the film with PET-MAD, 16 runs (133 atoms): 885 to 2,456 s each on 4 vCPUs (AMD EPYC, Intel Xeon).", "relaxation of the sheet on the film with PET-MAD and D3, 16 runs (169 atoms): 259 to 741 s each on 4 vCPUs (AMD EPYC, Intel Xeon).", "r²SCAN+rVV10 relaxation of the stack in our DFT code, 15 runs (169 atoms): 97 to 375 s each on 16 vCPUs (AMD EPYC, Intel Xeon).", "r²SCAN+rVV10 relaxation of the stack in our DFT code, with no result as it stopped with an error, 2 runs: 35 to 36 s each on 16 vCPUs (AMD EPYC)."]}